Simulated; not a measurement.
{"subject": "A step of wet etching: the Ga–O bond of GaCl₂(H₂O)–OGa(OH)₂(H₂O), attacked in water by HF with H₃O⁺, with 3 further water molecules", "context": "The cluster is a free molecule that stands for one site of Ga₂O₃, with no lattice to hold it. A metal starts with at most four neighbours here, fewer than it has in many solids, and so may react far more easily than its film. Its levels include its uptake of water, which is taken to be fast, so they aren't like for like with a nonmetal's. It can take up only the case's own few waters, which it shares with any second metal, so it may still have too few. The etchant is met in acidified HF. Clusters and etchants are crossed systematically, so this needn't be a workable etch, and one step's rate isn't a film's etch rate.", "cluster_smiles": "[OH][Ga]([OH])(<-[OH2])[O:2][Ga:1](<-[OH2])([Cl])[Cl]", "etchant_smiles": "[FH:3].[OH3+]", "numbered_atoms": "1 is the centre, 2 leaves it, and 3 or an atom like it attacks. Protons on N, O, S and halogens are free to move, so the names are of the starting forms.", "total_charge": 1, "method": {"search": "A learned potential (OrbMol-v2), with a correction for the solvent that we fitted to DFT, searched at random for the complexes, intermediates and saddles, with protons passing directly or by way of the other molecules. It kept only paths on which the named etchant breaks the named bond, though a water may bind the centre too, and which leave the cluster's other bonds whole. So an attack by another of the molecules, on another bond or on a capping group may be faster. It also left out structures with a further bridge to a metal, which can be much lower. Most of that search ran on a quicker network that we taught to copy the potential, which then refined the lowest. A second search tried more of the waters on each metal, and other ways of sharing them and their protons, at the minima and saddles of the likelier paths, and a third did so again at those that then seemed to decide the barrier. DFT converged those that seemed clearly lower, and ωB97M-V chose among them. B3LYP-D4 binds each of a metal's ligands about 10 kJ/mol more weakly than ωB97M-V. That, and its liking for H₃O⁺, were then allowed for in choosing those forms, the paths and the side wells. All structures are closed shells, so no path by way of radicals, or of the solid's own electrons and holes, was searched.", "structures_and_vibrations": "B3LYP-D4 in PySCF, in a C-PCM continuum of water with SMD's radii (but at least 2 Å for metals), then converged the lowest candidates, followed each saddle downhill to both its ends by relaxations in short steps, and gave the vibrations, by differences of its forces. Its basis is def2-SVP on H to F, and def2-TZVP on heavier atoms without the main groups' f functions, with diffuse functions on N, chalcogens and halogens. Every structure, vibration and energy here is from DFT or beyond. ", "energies": "Final energies are single points by PySCF, in the def2-TZVPD basis with density fitting, in SMD's continuum of water at 25 °C, with SMD18's radii for Br and I and at least 2 Å for each metal. Elements past Kr have def2's scalar-relativistic core potentials, and there is no other relativity, no spin–orbit coupling and no counterpoise correction. The second continuum is C-PCM, with 1.2 times the van der Waals radii (1.32 Å for H, and at least 2.4 Å for metals) and no surface tensions. The values in a vacuum are on the same structures. There most ions with two or more negative charges don't bind their last electrons, which only the basis holds in. CCSD(T) is a composite estimate of its basis limit in a vacuum, with ωB97M-V's solvation energy added: Hartree–Fock in quadruple zeta, MP2's correlation extrapolated from triple and quadruple zeta (both by PySCF), and Psi4's DLPNO-CCSD(T) less its local MP2 in triple zeta, with its normal cut-offs, but for a tight one on pairs and looser ones on triples. The bases are jun-cc-pV(n+d)Z for H, B to F and Al to Cl, cc-pwCVnZ for the d block, and aug-cc-pwCVnZ less its highest diffuse shell for the heavier p block, with core potentials from Cu on. The d block's outer cores and the heavier p block's d shells are correlated, and other cores are frozen. On 14 small reactions of ours, the local approximation was 0.014 eV (0.6% of their mean size) from canonical CCSD(T) on average, and at most 0.04 eV (3%), and bound every complex a little too weakly.", "charges_and_bond_orders": "Charges, Wiberg's bond orders (both in intrinsic atomic orbitals) and frontier levels are ωB97M-V's in SMD. Atoms are numbered by their lines in that point's own structure, and angles are in degrees.", "free_energies": "A free energy adds to each method's energy the zero-point and thermal terms of a rigid rotor and harmonic oscillator, with Grimme's free-rotor entropy for soft modes, at 1 mol/L. Each state is the lowest arrangement that was found for it, with no symmetry number or entropy of conformers, so values are for one bond. Changes of conformer and of hydrogen bonds, the moves of protons away from an intermediate's centre or within the reactants' and products' complexes, and a metal's uptake of water are all taken to be fast.", "barriers_and_rates": "The barrier is the largest rise in free energy along the path, from the separate reactants, their complex, or any intermediate that is reached before that rise's top. B3LYP-D4, with estimated thermal terms, judges which minima off the path are so reached. But where such a minimum seemed deep enough to raise the barrier, and its way in lay within about 30 kJ/mol of that top, ωB97M-V at 25 °C settles it for all methods. Every method's barrier is along the path that is lowest by ωB97M-V, which needn't be its own lowest. Rates are Eyring's, with no tunnelling or recrossing. The continuum is that of pure water at 25 °C at every temperature, which is a rough stand-in for a hot or concentrated bath, and its own entropy is counted in the energy. Bringing molecules together costs a gas's entropy here, so a barrier from the separate reactants probably grows too fast with temperature, by roughly 15 kJ/mol in 100 K, and these rates give no reliable activation energy."}, "known_errors": "These calculations missed their check against measurements, in every method. On 31 measured rates of molecules in water, ωB97M-V's barriers are 13 kJ/mol (17%) off on average, which is over a hundredfold in rate. It orders 49 of 53 clearly different pairs of molecules' rates rightly, but its differences are about as far off as the measured ones are large. Against 19 etch rates of Si, Ge and their compounds, each taken as one site's barrier, it's 27 kJ/mol (30%) off, and orders only 16 of 21 clear pairs rightly, so it doesn't predict selectivities. Its 22 activation energies are 30 kJ/mol (51%) too low on average. No molecule tested an oxidation, fluoride's attack on Si, or any bond of Si or Ge but Si–O, and nothing tested HfO₂, ZrO₂, a low-k film or any III–V compound but AlN. For metals, ωB97M-V's barriers are 15 kJ/mol (29%) too low on average for eight exchanges on dissolved Al and Ga. Against nine etch rates of metals' oxides they are 44 (54%) too low, and order only 8 of 14 clear pairs rightly. In our own tests, three new searches in place of the one, with an earlier and less thorough way of following them up, moved 102 barriers by 4 kJ/mol (6%) on average, 13 of them by over 10, and by at most 26. Converging and vibrating the structures again in a triple-zeta basis on every atom moved 21 smaller cases' barriers by 1.2 kJ/mol (1.4%) on average, and by at most 4. The forces leave out the grid's response. Adding it, on a finer grid, moved 34 structures' free energies by 0.3 kJ/mol on average (0.4% of a typical barrier), and by at most 3.", "separate_reactants": {"about": "The zero of every level is the cluster alone at 1 mol/L, and the etchant together with its waters at 1 mol/L, each in the continuum. That leaves out the coming together of HF and H₃O⁺ from a dilute bath, whose free energy is +21 kJ/mol by ωB97M-V at 1 mol/L, from three waters round each. The cluster's form has OH(Ga) and OH(Ga)(Ga) in place of the named form's O(Ga)(Ga) and OH₂(Ga), since none was found that is clearly lower by ωB97M-V. Its metal has taken up no more water there, so the other levels include any that it then binds.", "cluster": {"centre": "Ga6", "centre's_charge": 1.1, "centre's_neighbours": [{"atoms": "Ga6–O5", "group": "OH(Ga), which leaves", "length_ang": 1.914, "bond_order": 0.47, "charge": -0.81, "hydrogen_bonds_accepted": 0}, {"atoms": "Ga6–O7", "group": "OH", "length_ang": 1.854, "bond_order": 0.61, "charge": -0.85, "hydrogen_bonds_accepted": 1, "angle_from_the_leaving_atom": 99}, {"atoms": "Ga6–Cl8", "group": "Cl", "length_ang": 2.198, "bond_order": 0.85, "charge": -0.41, "hydrogen_bonds_accepted": 0, "angle_from_the_leaving_atom": 108}, {"atoms": "Ga6–Cl9", "group": "Cl", "length_ang": 2.2, "bond_order": 0.84, "charge": -0.41, "hydrogen_bonds_accepted": 0, "angle_from_the_leaving_atom": 109}], "highest_filled_eV": -10.901, "lowest_empty_eV": 0.189}, "etchant_with_its_waters": {"molecules": "HF + H₃O⁺ + 3 H₂O", "highest_filled_eV": -12.274, "imaginary_modes_counted_as_real_per_cm": ["30i"]}}, "mechanism": "binding first: the metal takes a new group, beside its waters or in place of one, and the bond breaks afterwards", "lowest_path_found": [{"point": "the reactants' complex", "molecules": "Ga₂H₁₂O₇Cl₂²⁺ + F⁻ + 2 H₂O", "free_energy_at_25_C_kJ_per_mol": {"ωB97M-V": -50.6, "PBE0-D3(BJ)": -37.8, "r²SCAN-D4": -52.9, "LC-ωPBE-D3(BJ)": -40.8, "ωB97M-V in C-PCM": -47.4}, "energy_without_thermal_terms_by_ωB97M-V_kJ_per_mol": -147.3, "centre": "Ga6", "centre's_charge": 1.08, "centre's_neighbours": [{"atoms": "Ga6–O5", "group": "OH(Ga), which leaves", "length_ang": 1.896, "bond_order": 0.5, "charge": -0.8, "hydrogen_bonds_accepted": 0}, {"atoms": "Ga6–O7", "group": "OH", "length_ang": 1.858, "bond_order": 0.59, "charge": -0.84, "hydrogen_bonds_accepted": 2, "angle_from_the_leaving_atom": 98}, {"atoms": "Ga6–Cl8", "group": "Cl", "length_ang": 2.203, "bond_order": 0.84, "charge": -0.41, "hydrogen_bonds_accepted": 0, "angle_from_the_leaving_atom": 110}, {"atoms": "Ga6–Cl9", "group": "Cl", "length_ang": 2.2, "bond_order": 0.85, "charge": -0.41, "hydrogen_bonds_accepted": 0, "angle_from_the_leaving_atom": 109}]}, {"point": "saddle 1", "what": "Between the two ends of its descents, Ga6–F10 forms.", "unstable_mode_per_cm": "92i", "that_mode_mostly_changes": ["Ga6–F10"], "free_energy_at_25_C_kJ_per_mol": {"ωB97M-V": -35.1, "PBE0-D3(BJ)": -12.2, "r²SCAN-D4": -33.6, "LC-ωPBE-D3(BJ)": -18.2, "ωB97M-V in C-PCM": -37.5}, "energy_without_thermal_terms_by_ωB97M-V_kJ_per_mol": -127.1, "centre": "Ga6", "centre's_charge": 1.06, "centre's_neighbours": [{"atoms": "Ga6–O5", "group": "OH(Ga), which leaves", "length_ang": 1.897, "bond_order": 0.49, "charge": -0.8, "hydrogen_bonds_accepted": 0}, {"atoms": "Ga6–O7", "group": "OH", "length_ang": 1.852, "bond_order": 0.63, "charge": -0.88, "hydrogen_bonds_accepted": 1, "angle_from_the_leaving_atom": 105}, {"atoms": "Ga6–Cl8", "group": "Cl", "length_ang": 2.284, "bond_order": 0.71, "charge": -0.46, "hydrogen_bonds_accepted": 1, "angle_from_the_leaving_atom": 100}, {"atoms": "Ga6–Cl9", "group": "Cl", "length_ang": 2.199, "bond_order": 0.86, "charge": -0.4, "hydrogen_bonds_accepted": 0, "angle_from_the_leaving_atom": 117}, {"atoms": "Ga6–F10", "group": "F", "length_ang": 2.6, "bond_order": 0.13, "charge": -0.64, "hydrogen_bonds_accepted": 2, "angle_from_the_leaving_atom": 76}]}, {"point": "intermediate 1", "what": "an intermediate with the bond whole, and a new group other than water on the metal", "molecules": "Ga₂H₁₀O₆Cl₂F⁺ + 3 H₂O", "free_energy_at_25_C_kJ_per_mol": {"ωB97M-V": -56.3, "PBE0-D3(BJ)": -31.4, "r²SCAN-D4": -46.0, "LC-ωPBE-D3(BJ)": -37.8, "ωB97M-V in C-PCM": -61.9}, "energy_without_thermal_terms_by_ωB97M-V_kJ_per_mol": -138.9, "centre": "Ga6", "centre's_charge": 1.1, "centre's_neighbours": [{"atoms": "Ga6–O5", "group": "OH(Ga), which leaves", "length_ang": 1.863, "bond_order": 0.55, "charge": -0.82, "hydrogen_bonds_accepted": 0}, {"atoms": "Ga6–Cl8", "group": "Cl", "length_ang": 2.192, "bond_order": 0.87, "charge": -0.4, "hydrogen_bonds_accepted": 0, "angle_from_the_leaving_atom": 111}, {"atoms": "Ga6–Cl9", "group": "Cl", "length_ang": 2.193, "bond_order": 0.85, "charge": -0.4, "hydrogen_bonds_accepted": 0, "angle_from_the_leaving_atom": 113}, {"atoms": "Ga6–F10", "group": "F", "length_ang": 1.849, "bond_order": 0.49, "charge": -0.59, "hydrogen_bonds_accepted": 2, "angle_from_the_leaving_atom": 101}]}, {"point": "held point 1", "what": "No lower saddle was found for this part, in which Ga6–O5 breaks. In its place this is the structure relaxed with O5–Ga6 held apart, from which DFT falls to the bonded side when it's let go.", "force_left_on_that_bond_eV_per_ang": 0.01, "free_energy_at_25_C_kJ_per_mol": {"ωB97M-V": -32.8, "PBE0-D3(BJ)": -10.6, "r²SCAN-D4": -29.7, "LC-ωPBE-D3(BJ)": -14.9, "ωB97M-V in C-PCM": -36.3}, "energy_without_thermal_terms_by_ωB97M-V_kJ_per_mol": -123.5, "centre": "Ga6", "centre's_charge": 1.1, "centre's_neighbours": [{"atoms": "Ga6–O5", "group": "OH(Ga), which leaves", "length_ang": 3.48, "bond_order": 0.03, "charge": -0.87, "hydrogen_bonds_accepted": 1}, {"atoms": "Ga6–Cl8", "group": "Cl", "length_ang": 2.2, "bond_order": 0.83, "charge": -0.42, "hydrogen_bonds_accepted": 0, "angle_from_the_leaving_atom": 78}, {"atoms": "Ga6–Cl9", "group": "Cl", "length_ang": 2.211, "bond_order": 0.83, "charge": -0.43, "hydrogen_bonds_accepted": 0, "angle_from_the_leaving_atom": 170}, {"atoms": "Ga6–F10", "group": "F", "length_ang": 1.843, "bond_order": 0.51, "charge": -0.6, "hydrogen_bonds_accepted": 1, "angle_from_the_leaving_atom": 67}, {"atoms": "Ga6–O11", "group": "OH", "length_ang": 1.862, "bond_order": 0.59, "charge": -0.84, "hydrogen_bonds_accepted": 2, "angle_from_the_leaving_atom": 67}]}, {"point": "the products' complex", "molecules": "GaH₁₁O₆²⁺ + GaHOCl₂F⁻ + 2 H₂O", "free_energy_at_25_C_kJ_per_mol": {"ωB97M-V": -45.2, "PBE0-D3(BJ)": -25.3, "r²SCAN-D4": -40.4, "LC-ωPBE-D3(BJ)": -28.0, "ωB97M-V in C-PCM": -52.5}, "energy_without_thermal_terms_by_ωB97M-V_kJ_per_mol": -134.5, "centre": "Ga6", "centre's_charge": 1.11, "centre's_neighbours": [{"atoms": "Ga6–O5", "group": "OH₂(Ga), which leaves", "length_ang": 3.772, "bond_order": 0, "charge": -0.69, "hydrogen_bonds_accepted": 0}, {"atoms": "Ga6–Cl8", "group": "Cl", "length_ang": 2.202, "bond_order": 0.83, "charge": -0.42, "hydrogen_bonds_accepted": 0}, {"atoms": "Ga6–Cl9", "group": "Cl", "length_ang": 2.199, "bond_order": 0.85, "charge": -0.41, "hydrogen_bonds_accepted": 0}, {"atoms": "Ga6–F10", "group": "F", "length_ang": 1.839, "bond_order": 0.51, "charge": -0.6, "hydrogen_bonds_accepted": 1}, {"atoms": "Ga6–O11", "group": "OH", "length_ang": 1.856, "bond_order": 0.59, "charge": -0.84, "hydrogen_bonds_accepted": 2}]}], "barrier": {"at_25_C_kJ_per_mol": {"ωB97M-V": 23.5, "PBE0-D3(BJ)": 27.3, "r²SCAN-D4": 23.2, "LC-ωPBE-D3(BJ)": 25.9, "ωB97M-V in C-PCM": 25.6}, "range_over_the_methods_kJ_per_mol": 4.1, "that_range_as_percent_of_ωB97M-V's_barrier": 17, "by_ωB97M-V_it_runs": "from intermediate 1 to held point 1", "its_parts_by_ωB97M-V_kJ_per_mol": {"energy_in_a_vacuum": 109.1, "the_continuum": -93.8, "zero_point_energy": 2.1, "thermal_enthalpy": -6.2, "minus_T_times_entropy": 12.3}, "the_same_rise_by_the_structures'_B3LYP-D4_kJ_per_mol": 27.7}, "rates": [{"celsius": 25, "barrier_by_ωB97M-V_kJ_per_mol": 23.5, "log10_of_the_rate_per_second_with_1_mol_per_L_of_etchant_with_its_parts_together": {"ωB97M-V": 8.7, "PBE0-D3(BJ)": 8.0, "r²SCAN-D4": 8.7, "LC-ωPBE-D3(BJ)": 8.3, "ωB97M-V in C-PCM": 8.3}}, {"celsius": 80, "barrier_by_ωB97M-V_kJ_per_mol": 25.5, "log10_of_the_rate_per_second_with_1_mol_per_L_of_etchant_with_its_parts_together": {"ωB97M-V": 9.1, "PBE0-D3(BJ)": 9.0, "r²SCAN-D4": 9.6, "LC-ωPBE-D3(BJ)": 9.2, "ωB97M-V in C-PCM": 8.8}}], "net_reaction": {"about": "That bond's reaction with the neutral reagent, between separate molecules in the continuum with no explicit water, each at 1 mol/L but for water, which is pure. The form of [OH][Ga]([OH])(<-[OH2])[O][Ga](<-[OH2])([Cl])[Cl] that is used has OH(Ga) and OH(Ga)(Ga) in place of the named form's O(Ga)(Ga) and OH₂(Ga), since none was found that is clearly lower by ωB97M-V. Against eight measured equilibria, ωB97M-V's net reactions are 28 kJ/mol (109%) too favourable for the four in which HF replaces a borate's OH, and 6 (47%) off on average for the rest. Against the NBS tables (Wagman et al., J. Phys. Chem. Ref. Data 11, Suppl. 2, 1982), ωB97M-V in SMD hydrates a lone HF 14 kJ/mol (43%) too weakly, and a water 4 kJ/mol (16%) too strongly, which by itself makes the side with HF too high.", "smiles": "F + [OH][Ga]([OH])(<-[OH2])[O][Ga](<-[OH2])([Cl])[Cl] >> [OH2]->[Ga]([F])([Cl])[Cl] + [OH][Ga]([OH])([OH])<-[OH2]", "free_energy_at_25_C_kJ_per_mol": {"ωB97M-V": 4.3, "PBE0-D3(BJ)": 11.5, "r²SCAN-D4": 7.7, "LC-ωPBE-D3(BJ)": 8.0, "CCSD(T)": 5.3, "ωB97M-V in C-PCM": 15.6}, "energy_without_thermal_terms_by_ωB97M-V_kJ_per_mol": 20.6}, "starts_in_the_search": 11193, "doubts": ["Some of these results are doubtful; see the notes after them."], "series": ["MCl₂(H₂O)–OM(OH)₂(H₂O), in which what changes is the element M", "GaCl₂(H₂O)–OGa(OH)₂(H₂O) with each etchant"], "structures_ang": {"the separate cluster": ["O 1.676 0.951 2.424", "Ga 1.214 0.053 0.914", "O 1.095 1.254 -0.623", "O 2.348 -1.328 0.574", "O -0.640 -0.435 0.905", "Ga -1.889 -0.538 -0.542", "O -1.164 0.769 -1.640", "Cl -3.871 -0.011 0.248", "Cl -1.831 -2.561 -1.403", "H 1.085 1.699 2.597", "H 0.214 1.114 -1.157", "H -0.931 -0.863 1.729", "H 2.061 -1.847 -0.192", "H 1.839 1.193 -1.247", "H -1.203 0.550 -2.585"], "the reactants' complex": ["O -0.984 -1.723 -0.555", "Ga -0.063 -0.203 0.364", "O -1.920 -1.151 -2.896", "O 1.325 -1.487 1.087", "O 1.042 0.084 -1.232", "Ga 0.886 1.254 -2.717", "O -0.966 1.385 -2.765", "Cl 1.870 3.170 -2.256", "Cl 1.743 0.277 -4.492", "F 0.581 -1.643 3.471", "O 1.627 0.739 3.722", "O -1.507 1.041 -0.261", "O -1.115 -0.466 2.064", "O 0.845 1.307 1.319", "H -1.698 -2.143 -0.048", "H -1.469 -1.636 -3.604", "H 1.328 -2.345 0.631", "H -1.971 -0.915 1.973", "H -1.314 2.121 -3.290", "H -1.355 -1.527 -1.486", "H 1.928 -0.298 -1.126", "H -1.631 -0.209 -2.997", "H 1.253 -0.180 3.783", "H 1.171 1.256 4.404", "H -1.429 1.276 -1.243", "H -1.523 1.880 0.229", "H 1.145 -1.673 2.074", "H -0.562 -0.982 2.749", "H 1.605 1.659 0.826", "H 1.162 1.130 2.272"], "saddle 1": ["O -1.815 -0.646 0.281", "Ga -0.251 0.520 0.801", "O -1.164 2.148 0.024", "O 3.403 0.115 0.691", "O 0.658 0.148 -0.897", "Ga 0.632 -1.461 -1.903", "O -0.509 -2.590 -0.980", "Cl -0.706 -0.824 -3.642", "Cl 2.504 -2.033 -2.907", "F 2.007 -2.088 0.212", "O 1.354 1.621 1.277", "O -2.696 0.933 -1.763", "O 0.511 -1.027 1.757", "O -1.143 1.091 2.538", "H -2.370 -0.218 -0.415", "H -1.749 1.906 -0.748", "H 2.965 -0.737 0.427", "H -0.150 -1.658 2.083", "H -3.557 1.198 -2.122", "H 0.005 -3.064 -0.306", "H 0.912 0.943 -1.388", "H -0.552 2.841 -0.279", "H 1.404 1.896 2.207", "H 2.202 1.095 1.070", "H -2.204 0.514 -2.499", "H -1.440 -1.479 -0.151", "H 3.873 0.421 -0.099", "H 1.176 -1.563 1.116", "H -1.343 0.387 3.179", "H -1.957 1.614 2.437"], "intermediate 1": ["O 1.218 -0.665 -1.129", "Ga 0.743 1.013 -0.137", "O 2.083 2.078 -0.877", "O 1.952 0.480 1.461", "O -0.716 0.142 0.893", "Ga -0.906 -1.513 1.728", "O -0.690 1.448 -1.569", "Cl -2.231 -1.373 3.468", "Cl -1.449 -3.112 0.329", "F 0.813 -1.817 2.337", "O 0.110 2.728 0.871", "O 2.409 -2.596 0.222", "O -0.991 -1.061 -2.630", "O -2.877 1.569 0.089", "H 0.480 -1.029 -1.677", "H 2.527 1.608 -1.596", "H 1.712 -0.369 1.896", "H 2.891 0.417 1.220", "H -0.962 -1.313 -3.566", "H -1.542 1.685 -1.131", "H 1.919 -2.555 1.067", "H 0.766 3.445 0.849", "H -0.122 2.599 1.806", "H -1.685 -1.609 -2.230", "H 2.238 -3.484 -0.129", "H 1.649 -1.420 -0.626", "H -3.695 1.115 -0.167", "H -0.905 0.642 -2.102", "H -1.579 0.597 0.730", "H -3.158 2.347 0.598"], "held point 1": ["O -0.897 -2.220 -1.977", "Ga 0.299 -0.400 0.946", "O 0.050 1.487 1.676", "O -1.688 -0.376 0.647", "O 0.885 0.284 -0.701", "Ga -1.805 2.115 -1.934", "O -0.249 -1.087 2.819", "Cl -0.228 2.552 -3.404", "Cl -3.655 3.246 -2.363", "F -1.232 2.698 -0.282", "O -2.168 0.294 -1.792", "O 2.193 -0.540 1.665", "O 3.445 0.761 -0.238", "O 0.292 -2.347 0.377", "H -0.323 -2.299 -2.755", "H -0.409 2.025 0.977", "H -2.144 -1.198 0.888", "H -1.954 -0.145 -0.306", "H 0.286 -1.821 3.169", "H -0.265 -0.408 3.516", "H 0.701 -0.314 -1.439", "H 2.514 0.697 -0.599", "H -3.071 0.090 -2.081", "H 3.603 1.705 -0.084", "H 2.831 -0.020 1.084", "H 2.334 -0.265 2.586", "H 0.886 1.944 1.871", "H -1.294 -1.320 -2.033", "H 1.177 -2.743 0.317", "H -0.115 -2.394 -0.547"], "the products' complex": ["O 0.227 -2.393 -2.031", "Ga 0.491 -0.337 0.966", "O 0.604 1.695 1.067", "O -1.364 -0.323 0.173", "O 1.255 -0.162 -0.889", "Ga -0.846 2.602 -2.364", "O -0.066 -0.553 2.746", "Cl -0.914 1.474 -4.254", "Cl -1.413 4.714 -2.594", "F -2.042 1.806 -1.216", "O 0.758 2.356 -1.465", "O 2.488 -0.436 1.522", "O -2.719 -0.631 2.448", "O 0.426 -2.364 0.665", "H 0.898 -0.842 -1.511", "H -0.150 2.089 1.537", "H -1.610 0.487 -0.342", "H -2.042 -0.437 0.897", "H -0.673 -2.389 -2.396", "H 0.235 0.175 3.309", "H 1.120 0.746 -1.287", "H -3.066 -1.521 2.611", "H 1.489 2.911 -1.779", "H -1.771 -0.650 2.759", "H 2.656 -0.956 2.327", "H 3.097 -0.774 0.843", "H 0.642 2.127 0.160", "H 0.745 -2.965 -2.619", "H 0.349 -2.600 -0.296", "H 1.193 -2.849 1.013"]}, "notes_on_the_results": {"doubts": ["The highest point of the climb is held point 1, and no saddle, so the barrier is only a rough one."]}, "run_times": ["search by a learned potential (OrbMol-v2) plus a model of solvation (30 atoms): 1,095 s on 32 vCPUs (AMD EPYC).", "convergence of saddles, with the descents to their ends, by B3LYP-D4 in C-PCM water, in PySCF, 4 runs (30 atoms): 639 to 1,745 s each on 16 vCPUs (AMD EPYC, Intel Xeon).", "relaxation of the lowest candidates by B3LYP-D4 in C-PCM water, in PySCF, 7 runs (30 atoms): 143 to 804 s each on 16 vCPUs (AMD EPYC, Intel Xeon).", "search by a learned potential (OrbMol-v2) plus a model of solvation, 8 runs (15 to 30 atoms): 64 to 1,430 s each on 16 vCPUs (AMD EPYC, Intel Xeon).", "vibrations by B3LYP-D4 in C-PCM water, in PySCF, 6 runs (30 atoms): 949 to 1,477 s each on 32 vCPUs (AMD EPYC, Intel Xeon).", "def2-TZVPD single points in PySCF, in four functionals in SMD water, and in ωB97M-V also in C-PCM and a vacuum, 11 runs (30 atoms): 1,024 to 1,394 s each on 8 vCPUs (AMD EPYC, Intel Xeon).", "relaxation of the lowest candidates by B3LYP-D4 in C-PCM water, in PySCF (15 atoms): 342 s on 8 vCPUs (AMD EPYC).", "vibrations by B3LYP-D4 in C-PCM water, in PySCF (15 atoms): 307 s on 16 vCPUs (Intel Xeon).", "relaxation of the lowest candidates by B3LYP-D4 in C-PCM water, in PySCF, 8 runs (2 to 15 atoms): 12 to 165 s each on 4 vCPUs (AMD EPYC, Intel Xeon).", "vibrations by B3LYP-D4 in C-PCM water, in PySCF, 4 runs (2 to 15 atoms): 7 to 311 s each on 4 vCPUs (AMD EPYC).", "search by a learned potential (OrbMol-v2) plus a model of solvation, 3 runs (2 to 10 atoms): 11 to 220 s each on 4 vCPUs (AMD EPYC).", "def2-TZVPD single points in PySCF, in four functionals in SMD water, and in ωB97M-V also in C-PCM and a vacuum, 5 runs (2 to 15 atoms): 11 to 477 s each on 4 vCPUs (AMD EPYC)."]}